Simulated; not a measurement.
{"fragment": "SiH2CH3", "formula": "SiCH5", "covered_by": "Si*, 18 in the cell, or 14.5 a nm²", "face": "tetragonal WSi₂(112)", "about": "Part of a network of reactions for the thermal atomic layer deposition of WSi2 on itself. The slab was cut from the crystal at rev-vdW-DF2's lattice (a = 3.226, c = 7.858 Å), and is 8.4 Å thick, with its lowest 57% of atoms held and Si outermost. In rev-vdW-DF2 it had the lowest surface energy of 19 endings of 9 low-index faces that aren't polar, each in its smallest cell, at chemical potentials midway between those of the film's equilibria with its two neighbouring solids. In rev-vdW-DF2's tests of this slab with Cl, CO and an adatom, a finer k-mesh than the energies' moved an energy of adsorption by up to 0.005 eV (0.3%), a wider cell (where the site was the same) by 0.04 eV (2.4%), and more held layers by 0.09 eV (5.5%), where the percentages are of those energies' mean size. Its outer atoms shift off their symmetric places, in patterns that lie within 0.02 eV a cell of one another. The film is taken to be this form of the crystal, though it may grow in another, or be amorphous.", "method": "Plane-wave PAW DFT in our DFT code. rev-vdW-DF2 made the structures and vibrations, from starts that learned potentials proposed, and r²SCAN+rVV10, optB88-vdW and RPBE are single points on those structures. optB88-vdW is close kin to rev-vdW-DF2, so their agreement shows little. RPBE has no dispersion, so it binds large fragments too weakly, to the slab and to each other. A star marks what is adsorbed. Energies are electronic, with no zero-point energy unless they say so. PET-MAD ran with D3 dispersion. The slab is W24Si60, with its lowest 48 atoms held, in a cell of 1.24 nm² by 27.5 Å, with a dipole correction. Its k-mesh is 2×2 shifted for structures and 3×3 for energies, which are extrapolated from a Gaussian smearing of 0.2 eV. Each energy had a search for lower electronic states. rev-vdW-DF2's also tested for a magnet, and the other methods have spin only where it found one. In a bond or a structure the slab's atoms are marked (s) and the layer's (l), and z is from the slab's highest atom under the layer alone. Atoms count as bonded within 1.22 times the sum of their covalent radii plus 0.1 Å, and hollows of different stacking aren't told apart. Wavenumbers are with the slab held still, so by the reduced mass the stretch of a bond to one of its atoms is too low, by up to about half where that atom is much the lighter. The layer is held still too, so the stretch of a heavy atom's bond to one of its light atoms can be several times too low. The layer serves as the surface. Its atoms stay near their places in the lowest arrangement found in which all touch the slab, and none of the slab's moves by over about 1.8 Å. Each energy is taken against that layer alone. Whatever the equation names is added to the whole layer. Whether such a layer would form, or last at a process's temperature, isn't tested here.", "the_layer_alone_in_rev-vdW-DF2": {"copies_by_their_bonds": {"Si to 1 Si": 7, "Si to 2 Si and 1 W": 6, "Si to 2 Si": 2, "Si to 1 Si and 1 W": 1, "Si to 3 Si and 1 W": 1, "Si to 3 Si": 1}, "contacts_of_bonding_length_between_copies": {"Si–Si": 27}, "it_rebuilds_the_face": "It moves atoms of the slab by up to about 1.4 Å."}, "known_errors": ["Against 9 binding energies of H, O and small molecules on Ru, Rh and Ir, derived from measurements, the mean absolute error was 0.33 eV (29% of the mean size) in rev-vdW-DF2, 0.49 (43%) in r²SCAN+rVV10, 0.33 (29%) in optB88-vdW and 0.29 (25%) in RPBE. In rev-vdW-DF2, all of them were too strong. RPBE's error is mostly that of NH₃ and two alkanes, which it binds too weakly or not at all. In rev-vdW-DF2, 7 differences between them of over 0.2 eV (0.61 on average) were 25% off, and 100% had the right sign. So rev-vdW-DF2 missed our pass mark (0.2 eV and 25%, with differences under 50% off and 85% right in sign). Trends between faces are barely tested. No measured case had a halogen, a precursor or a large ligand, or was on Mo or a compound.", "That check is of clean faces. Among spectators only two values were checked, water's binding among O on Ru and CO's barrier to burning among O on Rh (with 0.44 of a layer, against the measured 0.5), and the mean absolute error was 0.18 eV (20% of the mean size) in rev-vdW-DF2, 0.33 (37%) in r²SCAN+rVV10, 0.18 (21%) in optB88-vdW and 0.27 (30%) in RPBE. These are too few for a pass.", "A lower arrangement may exist. A fragment that is no step's reactant has seldom had such a start.", "Of 161 random states and tops on covered faces, a search twice as long from another seed found one lower by over 0.1 eV for 29 (18%), by 1.12 eV at most, and only a higher one for 25. It found one for 1 of the 2 that had none.", "In 14 random cases with no spin in the narrower cells, VASP's r²SCAN+rVV10 gave the saddles' heights over their two ends within 0.008 eV of this program's on average (1.0% of their mean size), and 0.04 eV at worst."], "search": "The learned potential PET-MAD relaxed 40 starts, and then 16 changes to the lowest. Another learned potential relaxed the lowest again, with more starts. DFT relaxed 4 of the proposed structures.", "reaction": "CH4(g) + SiH4(g) → SiH2CH3* + 1.5 H2(g)", "its_energy_eV": {"covered": {"rev-vdW-DF2": -0.72, "r²SCAN+rVV10": -0.82, "optB88-vdW": -0.77, "RPBE": -0.07, "range": "0.75 eV, 126% of their mean size (0.10 eV without RPBE)", "signs": "agree"}}, "in_rev-vdW-DF2": {"bonded": "Si to 1 Si", "bonds_to_the_slab_Å": {"Si5–Si(l)": [2.36]}, "own_bonds_Å": {"C1–H2": 1.1, "C1–H3": 1.1, "C1–H4": 1.1, "C1–Si5": 1.88, "Si5–H6": 1.5, "Si5–H7": 1.5}, "bader_charge_e": 0.13, "bader_charges_e": {"C1": -0.71, "H2": 0.01, "H3": 0.02, "H4": 0.01, "Si5": 2.1, "H6": -0.65, "H7": -0.65}, "work_function_eV": {"the_layer_alone": 4.77, "with_it": 4.53}, "wavenumbers_cm-1": "52 64 96 155 165 277 415 582 650 686 838 853 898 1233 1399 1402 2101 2124 2939 3013 3016", "structure_Å": "C1 0.00 0.00 4.59; H2 1.09 0.05 4.47; H3 -0.24 0.20 5.65; H4 -0.45 0.80 3.98; Si5 -0.66 -1.69 4.10; H6 -0.11 -2.73 5.04; H7 -2.15 -1.74 4.20; Si(l) 0.01 -2.47 1.97"}, "notes": ["So that value says nothing of the layer's effect, and isn't given."], "run_times": ["a search for a fragment's layers with the learned potential PET-MAD (113 atoms): 3,032 s on 16 vCPUs (AMD EPYC).", "anneals by molecular dynamics, and relaxations with a learned potential, and not DFT (102 atoms): 103 s on one shared H100.", "relaxations with a learned potential, and not DFT, 2 runs (102 to 109 atoms): 2 to 8 s each on one shared H100.", "rev-vdW-DF2 relaxation of a slab in our DFT code, 9 runs (102 to 109 atoms): 54 to 345 s each on 16 vCPUs (AMD EPYC, Intel Xeon).", "rev-vdW-DF2 single point on a slab in our DFT code, with a search for lower electronic states, 4 runs (102 to 109 atoms): 28 to 452 s each on 16 vCPUs (AMD EPYC, Intel Xeon).", "a search for a fragment's poses with the learned potential PET-MAD (109 atoms): 252 s on 16 vCPUs (AMD EPYC).", "r²SCAN+rVV10 single point on a slab in our DFT code, with a search for lower electronic states, 2 runs (102 to 109 atoms): 118 to 154 s each on 16 vCPUs (AMD EPYC).", "optB88-vdW single point on a slab in our DFT code, with a search for lower electronic states, 2 runs (102 to 109 atoms): 45 to 78 s each on 16 vCPUs (AMD EPYC, Intel Xeon).", "RPBE single point on a slab in our DFT code, with a search for lower electronic states, 2 runs (102 to 109 atoms): 37 to 51 s each on 16 vCPUs (AMD EPYC).", "rev-vdW-DF2 force constants of an adsorbate by finite differences in our DFT code, 2 runs (109 atoms): 247 to 350 s each on 16 vCPUs (AMD EPYC)."]}